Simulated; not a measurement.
{"formula": "C7H6O2S5", "space_group": "P2_1", "property": "electric field gradients and quadrupole couplings", "method": {"name": "r²SCAN+rVV10", "program": "dft", "known_error": "In our tests on 74 crystals, 83 quadrupole couplings of various elements lay typically 10% from the measured ones, and within 25% four times in five, though small ones can be far off."}, "notes": ["The gradients are for atoms at rest. Vzz is the tensor's principal value of largest size. A coupling is the size of eQVzz/h, for the isotope's tabulated quadrupole moment Q (Stone, IAEA, INDC(NDS)-0833, 2021). A site's number counts its element's sites in the structure's order.", "Our tests had no ²H. Where water or a CH₃, NH₃ or NH₄ group turns, a measured coupling is an average, and can be far smaller.", "The remaining notes are on the crystal's structure and ground state.", "In a crystal of molecules, the gap in r²SCAN+rVV10 was typically 35 to 45% narrower than by G₀W₀ in our tests."], "caution": "Some of these results are doubtful; see the notes after them.", "values": {"sites": {"C1": {"Vzz_1e21_V_per_m2": -1.86, "asymmetry": 0.46}, "C2": {"Vzz_1e21_V_per_m2": 1.44, "asymmetry": 0.53}, "C3": {"Vzz_1e21_V_per_m2": 1.71, "asymmetry": 0.28}, "C4": {"Vzz_1e21_V_per_m2": 4.46, "asymmetry": 0.25}, "C5": {"Vzz_1e21_V_per_m2": 4.35, "asymmetry": 0.18}, "C6": {"Vzz_1e21_V_per_m2": -3.48, "asymmetry": 0.73}, "C7": {"Vzz_1e21_V_per_m2": 2.67, "asymmetry": 0.87}, "H1": {"Vzz_1e21_V_per_m2": 2.59, "asymmetry": 0.08, "isotope": "2H", "quadrupole_coupling_size_MHz": 0.179, "highest_NQR_line_MHz": 0.138}, "H2": {"Vzz_1e21_V_per_m2": 2.69, "asymmetry": 0.07, "isotope": "2H", "quadrupole_coupling_size_MHz": 0.186, "highest_NQR_line_MHz": 0.143}, "H3": {"Vzz_1e21_V_per_m2": 2.63, "asymmetry": 0.07, "isotope": "2H", "quadrupole_coupling_size_MHz": 0.182, "highest_NQR_line_MHz": 0.14}, "H4": {"Vzz_1e21_V_per_m2": 2.61, "asymmetry": 0.03, "isotope": "2H", "quadrupole_coupling_size_MHz": 0.18, "highest_NQR_line_MHz": 0.136}, "H5": {"Vzz_1e21_V_per_m2": 2.43, "asymmetry": 0.05, "isotope": "2H", "quadrupole_coupling_size_MHz": 0.168, "highest_NQR_line_MHz": 0.128}, "H6": {"Vzz_1e21_V_per_m2": 2.58, "asymmetry": 0.08, "isotope": "2H", "quadrupole_coupling_size_MHz": 0.178, "highest_NQR_line_MHz": 0.137}, "O1": {"Vzz_1e21_V_per_m2": 17.5, "asymmetry": 0.98, "isotope": "17O", "quadrupole_coupling_size_MHz": 10.8, "highest_NQR_line_MHz": 2.88}, "O2": {"Vzz_1e21_V_per_m2": -19.1, "asymmetry": 0.85, "Vzz_axis": "at 89° to its shortest bond (to C)", "isotope": "17O", "quadrupole_coupling_size_MHz": 11.8, "highest_NQR_line_MHz": 3.21}, "S1": {"Vzz_1e21_V_per_m2": 18.6, "asymmetry": 0.75, "isotope": "33S", "quadrupole_coupling_size_MHz": 31.3, "highest_NQR_line_MHz": 17.0}, "S2": {"Vzz_1e21_V_per_m2": 18.2, "asymmetry": 0.72, "isotope": "33S", "quadrupole_coupling_size_MHz": 30.6, "highest_NQR_line_MHz": 16.5}, "S3": {"Vzz_1e21_V_per_m2": 18.2, "asymmetry": 0.93, "isotope": "33S", "quadrupole_coupling_size_MHz": 30.6, "highest_NQR_line_MHz": 17.4}, "S4": {"Vzz_1e21_V_per_m2": -24.0, "asymmetry": 0.77, "isotope": "33S", "quadrupole_coupling_size_MHz": 40.3, "highest_NQR_line_MHz": 22.1}, "S5": {"Vzz_1e21_V_per_m2": -25.1, "asymmetry": 0.74, "isotope": "33S", "quadrupole_coupling_size_MHz": 42.1, "highest_NQR_line_MHz": 22.9}}}, "structure": {"cell": {"a": 9.526, "b": 5.466, "c": 9.632, "beta": 91.51}, "sites": [["C", "2a", 0.0026, 0, 0.261], ["C", "2a", 0.1771, 0.6365, 0.2282], ["C", "2a", 0.1914, 0.7014, 0.3639], ["C", "2a", 0.3787, 0.2118, 0.7702], ["C", "2a", 0.4101, 0.0321, 0.8853], ["C", "2a", 0.4245, 0.3346, 0.2556], ["C", "2a", 0.4543, 0.5259, 0.3671], ["H", "2a", 0.2938, 0.1447, 0.7008], ["H", "2a", 0.315, -0.0156, 0.9401], ["H", "2a", 0.3497, 0.3903, 0.8109], ["H", "2a", 0.4057, 0.1564, 0.3023], ["H", "2a", 0.4619, 0.9489, 0.5651], ["H", "2a", 0.4885, 0.1058, 0.9592], ["O", "2a", 0.4611, 0.8052, 0.83], ["O", "2a", 0.4972, 0.7501, 0.3099], ["S", "2a", 0.0561, 0.8073, 0.1298], ["S", "2a", 0.0906, 0.9482, 0.4173], ["S", "2a", 0.1181, 0.7134, 0.7636], ["S", "2a", 0.2638, 0.4024, 0.1438], ["S", "2a", 0.3105, 0.5683, 0.4825]], "relaxed_in": "r²SCAN+rVV10", "starting_structure": "a measured one from the Crystallography Open Database"}, "ground_state": {"method": "r²SCAN+rVV10", "program": "dft", "energy_above_hull_meV_per_atom": 288, "magnetic_order": "none"}, "notes_on_the_results": {"notes": ["By Löwdin's projections, O1's p orbital along the axis of Vzz holds 1.24 electrons, and the two across it 1.73 each on average; O2's p orbital along the axis of Vzz holds 1.89 electrons, and the two across it 1.42 each on average. These counts move charge from anions to cations, so they compare only between sites with like neighbours, and to about 0.03 electron. In our tests such counts followed large changes of a gradient, but not always those of about 10%.", "Where the asymmetry is near 1, Vzz's sign and axis say little."]}, "run_times": {"this_property": ["r²SCAN+rVV10 single point with electric field gradients (40 atoms, 80 k-points): 20 s on 16 vCPUs (AMD EPYC).", "r²SCAN+rVV10 single point (40 atoms, 80 k-points): 33 s on 16 vCPUs (AMD EPYC).", "Together these used 14 vCPU-minutes."]}}